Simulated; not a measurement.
{"formula": "NaLiBrCl", "space_group": "P6_3mc", "property": "relaxed structure and formation energy", "method": {"name": "r²SCAN+rVV10", "program": "dft"}, "notes": ["A learned potential took the relaxation's first steps, and DFT finished it. No distortion of lower symmetry was looked for, except any that an order of spins or orbitals brings, so the crystal may be unstable against one.", "The hull is built from a list of measured and predicted phases of these elements, in the same method. Most of those were relaxed by a learned potential and then loosely by DFT, which in a few left the potential's cell as it was.", "The formation energy is relative to bcc Na, bcc Li, solid Br₂ and Cl₂ molecules.", "Our list of phases has no other structure of this formula, so none was compared.", "The gap of a halide in r²SCAN+rVV10 is typically 25 to 35% too narrow, by our tests."], "structure": {"cell": {"a": 4.078, "c": 13.194}, "sites": [["Na", "2b", "1/3", "2/3", 0], ["Li", "2a", 0, 0, 0.2354], ["Br", "2b", "1/3", "2/3", 0.6538], ["Cl", "2a", 0, 0, 0.406]], "relaxed_in": "r²SCAN+rVV10", "before_relaxation": {"source": "a calculated one from the Alexandria database", "space_group": "P6_3mc", "cell": {"a": 4.152, "c": 13.535}, "sites": [["Na", "2b", "1/3", "2/3", 0], ["Li", "2a", 0, 0, 0.2391], ["Br", "2b", "1/3", "2/3", 0.6587], ["Cl", "2a", 0, 0, 0.4085]]}}, "values": {"formation_energy_eV_per_atom": -1.907, "energy_above_hull_meV_per_atom": 56, "cohesive_energy_eV_per_atom": 3.29, "band_gap_eV": 5.62, "gap_is_direct": true, "least_direct_gap_eV": 5.62, "density_g_per_cm3": 2.54, "volume_Å3_per_atom": 23.76, "magnetic_order": "none", "dimensions_of_bonding": 3, "is_polar": true, "nearest_neighbours_Å": {"Li–Cl": 2.25, "Li–Br": 2.59, "Na–Cl": 2.66}, "neighbours": {"Na": "3 Cl at 2.66 Å and 3 Br at 3.11 Å [NaCl₃Br₃ octahedron, angles 82 to 100°]", "Li": "1 Cl at 2.25 Å and 3 Br at 2.59 Å [LiClBr₃ tetrahedron, angles 104 to 115°]", "Br": "3 Li at 2.59 Å and 3 Na at 3.11 Å", "Cl": "1 Li at 2.25 Å and 3 Na at 2.66 Å"}, "shortest_distances_of_other_pairs_Å": {"Na–Li": 3.9}, "lowest_mixture_of_other_formulas": [{"formula": "NaBr", "space_group": "Fm-3m", "share_of_atoms": 0.5, "formation_energy_eV_per_atom": -1.8, "structure_is_from": "the Materials Project"}, {"formula": "LiCl", "space_group": "Fm-3m", "share_of_atoms": 0.5, "formation_energy_eV_per_atom": -2.126, "structure_is_from": "the Materials Project"}], "energy_above_that_mixture_meV_per_atom": 56}, "notes_on_the_results": {"notes": ["Through its 3 Br and 3 Cl, Na shares edges with 6 Na and 3 Li, and corners with 6 Li. Through its 3 Br and 1 Cl, Li shares edges with 3 Na, and corners with 6 Na and 6 Li (Li–Br–Li 104°).", "No moments survive from a start with parallel spins.", "The band gap is direct, at Γ."], "on_the_method": {"known_error": "On compounds with a large volume per atom in our tests, it missed measured formation enthalpies by 0.06 eV per atom and volumes by 1.7% on average. Its competing phases and elements may have used any of our builds. Put on one zero, their energies agreed within 0.13 meV per atom in nine of ten, but about one magnetic run in fifty ended in another state."}}, "run_times": {"relaxation_and_ground_state": ["The learned potential PET-MAD, first guess at the structure, which DFT may not use (8 atoms): 13 s on 4 vCPUs (AMD EPYC).", "r²SCAN+rVV10 single point, 2 runs (8 atoms): 15 s (243 k-points) and 18 s (72 k-points, spin-polarised) on 4 vCPUs (Intel Xeon).", "r²SCAN+rVV10 relaxation (8 atoms, 72 k-points, 6 steps): 23 s on 4 vCPUs (Intel Xeon).", "r²SCAN+rVV10 single point with band energies, 2 runs (8 atoms, 72 k-points): 8 s (bands at 3 k-points) and 12 s (bands at 48 k-points) on 4 vCPUs (Intel Xeon).", "Together these used 5.9 vCPU-minutes."]}}